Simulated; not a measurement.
{"formula": "CaMgSb2", "space_group": "Pnma", "property": "electric field gradients and quadrupole couplings", "method": {"name": "r²SCAN+rVV10", "program": "dft", "known_error": "In our tests on 74 crystals, 83 quadrupole couplings of various elements lay typically 10% from the measured ones, and within 25% four times in five, though small ones can be far off."}, "notes": ["The gradients are for atoms at rest. Vzz is the tensor's principal value of largest size. A coupling is the size of eQVzz/h, for the isotope's tabulated quadrupole moment Q (Stone, IAEA, INDC(NDS)-0833, 2021). A site's number counts its element's sites in the structure's order.", "Spin–orbit coupling is left out, which can move the gradients at and beside Sb. In our tests it moved some heavy elements' by next to nothing, and Bi's in Bi₂Se₃ by over half."], "caution": "Some of these results are doubtful; see the notes after them.", "structure": {"cell": {"a": 22.637, "b": 4.392, "c": 4.436}, "sites": [["Ca", "4c", 0.1088, 0.25, 0.2273], ["Mg", "4c", 0.2503, 0.25, 0.7292], ["Sb", "4c", 0.0017, 0.25, 0.7174], ["Sb", "4c", 0.331, 0.25, 0.2291]], "relaxed_in": "r²SCAN+rVV10", "starting_structure": "a calculated one from the Alexandria database"}, "values": {"sites": {"Ca": {"Vzz_1e21_V_per_m2": -0.34, "asymmetry": 0.97, "isotope": "43Ca", "quadrupole_coupling_size_MHz": 0.338, "highest_NQR_line_MHz": 0.065}, "Mg": {"Vzz_1e21_V_per_m2": -0.06, "asymmetry": 0.87, "isotope": "25Mg", "quadrupole_coupling_size_MHz": 0.275, "highest_NQR_line_MHz": 0.074}, "Sb1": {"Vzz_1e21_V_per_m2": -48.3, "asymmetry": 0.17, "Vzz_axis": "along a", "isotope": "121Sb", "quadrupole_coupling_size_MHz": 634, "highest_NQR_line_MHz": 189}, "Sb2": {"Vzz_1e21_V_per_m2": 4.91, "asymmetry": 0.35, "Vzz_axis": "along a", "isotope": "121Sb", "quadrupole_coupling_size_MHz": 64.5, "highest_NQR_line_MHz": 18.9}}}, "ground_state": {"method": "r²SCAN+rVV10", "program": "dft", "energy_above_hull_meV_per_atom": 43, "magnetic_order": "none"}, "notes_on_the_results": {"notes": ["By Löwdin's projections, Sb1's p orbital along the axis of Vzz holds 1.55 electrons, and the two across it 0.99 each on average; Sb2's p orbital along the axis of Vzz holds 1.51 electrons, and the two across it 1.54 each on average. These counts move charge from anions to cations, so they compare only between sites with like neighbours, and to about 0.03 electron. In our tests such counts followed large changes of a gradient, but not always those of about 10%.", "Where the asymmetry is near 1, Vzz's sign and axis say little.", "The remaining notes are on the crystal's structure and ground state.", "The ground state's bands, in r²SCAN+rVV10, touch or overlap only slightly, and that functional can close a real gap."]}, "run_times": {"this_property": ["r²SCAN+rVV10 single point with electric field gradients (16 atoms, 98 k-points): 23 s on 16 vCPUs (Intel Xeon).", "r²SCAN+rVV10 single point (16 atoms, 98 k-points): 33 s on 16 vCPUs (Intel Xeon).", "Together these used 15 vCPU-minutes."]}}